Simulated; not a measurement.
{"formula": "Bi7O5F11", "space_group": "C2", "property": "the gap in a hybrid made for molecules, with unscreened exchange at long range", "method": {"name": "a long-range corrected hybrid, starting from the crystal as relaxed in r²SCAN", "program": "dft", "settings": {"hybrid": "LC-wPBE"}, "run_in": "LC-ωPBE", "as_run": ["The DFT code calculated the crystal as relaxed in r²SCAN, with no atom moved, in LC-ωPBE, which has no exact exchange at short range and 100% at long range, on PBE."], "in_general": "CAM-B3LYP (Yanai et al., 2004) and LC-ωPBE (Vydrov and Scuseria, 2006) lack a crystal's screening. Spin–orbit coupling and zero-point motion are left out. Allowing for those, in our tests CAM-B3LYP's gaps were 1 to 3 eV too wide in semiconductors and main-group oxides, and LC-ωPBE's 4 to 5, reaching 5 and 7 with partly filled d shells. CAM-B3LYP was within about 1 eV in alkali halides and alkaline-earth fluorides. The DFT code gives the levels and the moments. Our own scripts find the band edges, taking levels between the k-mesh's points from a like hybrid of shorter range.", "caveats": ["Spin–orbit coupling, which is left out, may narrow this gap. In our tests on 266 insulators with bismuth, pooled over methods from PBE and r²SCAN to hybrids and G₀W₀, it took 0.45 eV off the gap in the median, and up to 1.7."]}, "notes": ["The DFT code calculated the crystal as relaxed in r²SCAN, with no atom moved, in LC-ωPBE, which has no exact exchange at short range and 100% at long range, on PBE."], "structure": {"cell": {"a": 13.547, "b": 5.536, "c": 9.178, "beta": 95.73}, "sites": [["Bi", "2a", 0, 0, 0], ["Bi", "4c", 0.0693, 0.6078, 0.7119], ["Bi", "4c", 0.1251, 0.0232, 0.4206], ["Bi", "4c", 0.193, 0.5953, 0.1392], ["O", "2b", 0, 0.8096, 0.5], ["O", "4c", 0.0573, 0.8233, 0.2257], ["O", "4c", 0.107, 0.7295, 0.9499], ["F", "2b", 0, 0.3037, 0.5], ["F", "4c", 0.0578, 0.3321, 0.2169], ["F", "4c", 0.1418, 0.972, 0.6918], ["F", "4c", 0.179, 0.2434, 0.981], ["F", "4c", 0.1894, 0.6587, 0.4643], ["F", "4c", 0.2439, 0.9671, 0.2419]], "relaxed_in": "r²SCAN", "starting_structure": "a measured one from the Crystallography Open Database"}, "values": {"band_gap_by_LC-ωPBE_in_eV": 10.39}, "notes_on_the_results": {"notes": ["Band gap (LC-ωPBE): 10.39 eV, direct, at the zone-boundary point k = (1, 0, 0). The valence bands are as high at a point near k = (0.69, 0, 0.36), to within 0.01 eV. Spin–orbit coupling, which is left out, may narrow this gap. In our tests on 266 insulators with bismuth, pooled over methods from PBE and r²SCAN to hybrids and G₀W₀, it took 0.45 eV off the gap in the median, and up to 1.7. r²SCAN's own gap is 4.53 eV, from a point near k = (0, 0.35, 0.5) to the zone-boundary point k = (1, 0, 0), and its least direct gap is 4.55 eV. Here k is in the reciprocal axes of the conventional cell."]}, "run_times": {"this_calculation": ["LC-ωPBE single point (23 atoms, 24 k-points): 4.2 min on 16 vCPUs (Intel Xeon).", "The DFT code, double-range-separated hybrid single point with band energies (23 atoms, 24 k-points, bands at 6 k-points): 3.8 min on 16 vCPUs (AMD EPYC).", "Together these used 2.1 vCPU-hours."]}}